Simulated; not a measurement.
{"material": "amorphous SiO₂/largely crystalline HfO₂ with an oxide layer of 75% Ag and 25% Mo", "family": "dipole layers between amorphous silica and largely crystalline hafnia", "design": {"dopant": "Mo", "codopant": "Ag", "share": 75}, "added_cations_1e14_per_cm2": {"Ag": 5.44, "Mo": 1.81}, "method": "Learned potentials made this structure. NEP89 quenched the two films, and PET-MAD relaxed them, and then, with every mass set to 25 u, melted the middle of the stack at 5000 K, held it at 3200 K for 4.5 ps, cooled it to 1400 K in 9 ps and then to 100 K, and relaxed it. r²SCAN at 500 eV (PAW, Γ point, dipole correction) then relaxed it for up to 12 steps, towards 0.12 eV/Å. Atoms tagged 0 stayed where the potentials put them, and those tagged 2 moved as one body. The undoped stacks' and crystalline oxides' values were calculated beforehand in the DFT code, with the same PAW files. A threshold shift is the vacuum step of a blank, which is the same stack with a layer of HfO₂, less this stack's.", "check_against_measurements": "This method missed its check: for six elements, differences between mean shifts were 0.32 V off, where 0.25 was allowed and predicting no change gives 0.44. That supports a large change's direction, and not its size. The other quantities are unchecked. No measured shift was compared for Ag. No measured shift was compared for Mo.", "limits": "There is no silicon channel, gate metal or fixed charge, and the layer was put at the interface by hand. The potentials have no explicit long-range electrostatics. PET-MAD's energies favour large dipoles more than r²SCAN's do, so it probably exaggerates differences between layers. The slab's free faces can set its gap. The melt's height is fixed by an assumed volume for each oxide, which the added thickness mostly repeats.", "note": "This is one small glass. Its step scatters from glass to glass by 0.6 to 1.2 V, depending on the layer, so only the mean of many is a prediction. A state's shares are as the DFT code divides it among the atoms, and another division would give other shares.", "zero_of_the_shifts": "The blank only adds HfO₂ to HfO₂, which should shift nothing, yet its vacuum step lies 0.26 ± 0.05 V from that of the stack with no layer, for an unknown cause. So the zero of these shifts is unsure by about that much, and those from the blank were mostly more negative than the measured ones.", "threshold_shift_of_all_cells_V": {"mean": -0.892, "standard_error": 0.084, "cells": 124, "mean_from_the_stack_with_no_layer": -0.617}, "r2SCAN": {"vacuum_step_hafnia_less_silica_eV": -1.091, "slab_gap_eV": 2.279, "highest_filled_state_shares": {"O": 0.42, "Si": 0.01, "Hf": 0.01, "Ag": 0.56, "Mo": 0.01}, "lowest_empty_state_shares": {"O": 0.39, "Si": 0.02, "Hf": 0.03, "Ag": 0.45, "Mo": 0.11}, "threshold_shift_V": -0.535, "largest_force_left_eV_per_angstrom": 0.27, "dopants": {"Ag": {"effective_coordination_number": 2.89, "oxygen_bond_angstrom": 2.268, "share_of_its_oxygens_on_Si": 0.25, "share_of_its_oxygens_on_Hf": 0.58}, "Mo": {"effective_coordination_number": 3.83, "oxygen_bond_angstrom": 1.771, "share_of_its_oxygens_on_Si": 0.0, "share_of_its_oxygens_on_Hf": 0.5}}, "Si_O_Si_bridges": 47, "oxygens_on_one_Si": 2, "O_O_bonds": 0}, "structure_from_the_learned_potentials": {"cell_angstrom": [10.5, 10.5, 29.0], "elements": "O Si O O O O O O O O O O O Si Si Si O O Si Si O O O O Si Si O Si Si O Si O Si O O O O Si O Si Si O O O Si O O O O O Si O O O O O O O Si O Si O Si O O Si Si Si Si O O O O Hf O O O Hf O O O Hf O O Hf O O Hf Hf O O Hf O O O O Hf O O O O Hf Hf O Hf O Hf Hf O Hf O O O Hf O O Hf O O Hf O O O Hf Hf O Hf O O O O Hf Hf O O Hf O O O O O Hf O O Ag O O Ag Ag Ag O O O Mo Ag O Ag Mo O O O", "tags": "10011000111011110011001000001110011011000111110101101001111000011100110012112122211122112221111112212122222121121222112122112111221221122111222111111111111111111", "positions_angstrom": [[7.526, 9.14, 11.988], [8.002, 7.991, 5.978], [7.133, 3.147, 7.349], [8.046, 6.436, 9.342], [1.28, 6.482, 10.595], [8.863, 3.274, 5.442], [6.727, 7.056, 5.592], [1.797, 2.548, 8.428], [9.869, 7.469, 12.177], [4.458, 5.847, 12.793], [3.462, 7.822, 9.88], [3.029, 1.208, 6.514], [10.062, 10.066, 12.067], [6.167, 10.101, 11.806], [9.894, 3.41, 11.666], [3.252, 6.822, 13.409], [7.755, 9.486, 5.317], [6.931, 1.698, 5.093], [4.866, 5.034, 11.426], [3.292, 9.844, 13.059], [6.109, 5.636, 7.725], [7.339, 0.576, 7.453], [10.376, 3.436, 10.119], [2.779, 5.827, 8.33], [5.842, 5.8, 6.138], [6.678, 1.872, 8.22], [9.803, 2.257, 7.897], [6.895, 0.259, 5.894], [4.648, 8.816, 9.319], [1.73, 6.232, 13.178], [0.53, 6.296, 12.045], [10.271, 7.116, 8.11], [10.006, 3.238, 6.579], [3.074, 10.199, 14.624], [5.594, 3.584, 11.67], [5.298, 10.439, 5.896], [5.917, 5.814, 10.494], [6.87, 2.596, 11.299], [10.113, 4.796, 7.025], [2.876, 5.554, 6.73], [8.895, 7.682, 8.768], [7.021, 2.279, 9.719], [10.136, 6.065, 15.566], [5.372, 9.783, 10.415], [9.122, 8.826, 11.584], [0.221, 2.138, 12.347], [8.03, 8.326, 7.563], [3.463, 5.089, 10.619], [1.516, 6.285, 6.145], [4.917, 10.024, 12.861], [0.671, 0.69, 11.677], [4.183, 9.732, 8.062], [6.646, 1.135, 11.917], [0.881, 2.665, 5.93], [4.234, 6.1, 6.007], [9.172, 8.73, 9.961], [3.1, 8.272, 12.698], [2.178, 0.209, 12.158], [2.727, 6.342, 9.85], [3.01, 3.944, 6.537], [10.464, 6.344, 6.686], [6.355, 4.455, 5.322], [4.367, 0.51, 7.1], [10.296, 4.857, 12.257], [0.569, 0.922, 10.056], [6.45, 6.393, 9.098], [2.219, 2.569, 6.848], [7.271, 3.165, 5.737], [0.373, 2.257, 9.134], [5.829, 7.849, 8.851], [9.401, 7.14, 5.68], [5.075, 1.674, 8.002], [7.31, 1.911, 20.226], [9.114, 10.033, 23.48], [3.826, 7.174, 20.231], [7.37, 9.931, 19.886], [5.614, 8.57, 22.086], [9.028, 5.883, 19.75], [2.114, 0.793, 21.9], [2.115, 3.318, 22.088], [7.365, 0.827, 23.855], [7.334, 8.518, 18.454], [2.15, 1.861, 18.232], [9.243, 9.832, 18.147], [7.363, 7.451, 22.376], [3.863, 6.077, 23.847], [0.108, 3.286, 16.352], [3.907, 3.201, 18.434], [2.115, 10.035, 23.481], [3.866, 8.885, 23.907], [9.112, 0.787, 21.896], [5.562, 0.524, 19.799], [0.502, 1.936, 20.244], [2.082, 7.166, 18.248], [8.555, 4.693, 17.658], [7.342, 7.196, 20.194], [7.239, 3.08, 18.511], [3.865, 0.827, 23.851], [2.115, 8.568, 22.089], [6.82, 0.51, 14.515], [5.615, 6.044, 21.894], [2.108, 5.773, 19.734], [3.864, 2.202, 22.38], [9.114, 3.313, 22.091], [5.614, 4.786, 23.476], [7.361, 3.637, 23.906], [3.863, 7.454, 22.378], [0.559, 3.092, 18.494], [7.363, 8.885, 23.903], [3.827, 8.474, 18.684], [3.829, 9.862, 20.147], [0.366, 3.634, 23.906], [7.425, 4.634, 19.942], [5.615, 10.036, 23.48], [9.116, 8.564, 22.088], [0.362, 6.075, 23.856], [9.129, 0.624, 19.771], [5.648, 4.397, 18.159], [9.118, 6.037, 21.895], [2.14, 0.548, 19.801], [2.109, 6.042, 21.897], [3.865, 3.636, 23.906], [0.366, 7.196, 20.239], [0.342, 8.536, 18.677], [0.364, 7.448, 22.381], [3.872, 4.685, 19.939], [5.639, 5.774, 19.714], [2.102, 9.626, 18.234], [0.365, 8.884, 23.907], [7.364, 6.078, 23.847], [5.433, 9.672, 18.213], [2.114, 4.786, 23.479], [7.363, 2.2, 22.381], [0.352, 9.921, 20.111], [5.543, 1.894, 18.36], [0.365, 2.199, 22.38], [5.614, 3.319, 22.085], [9.115, 7.306, 18.303], [5.581, 7.203, 18.257], [8.214, 4.145, 14.808], [5.617, 0.793, 21.899], [9.114, 4.785, 23.48], [0.362, 0.825, 23.851], [4.039, 3.035, 16.355], [1.795, 6.047, 16.198], [7.29, 9.081, 16.424], [9.529, 0.248, 15.254], [4.747, 1.212, 15.334], [1.083, 0.099, 15.149], [5.047, 8.673, 15.7], [3.822, 1.924, 20.214], [7.57, 1.713, 16.811], [3.666, 6.971, 14.973], [9.339, 4.583, 15.999], [2.088, 2.815, 15.477], [2.156, 4.422, 18.136], [4.302, 4.996, 15.655], [7.883, 0.255, 15.846], [0.22, 4.7, 19.706], [9.205, 2.257, 18.564], [8.286, 3.21, 11.8]]}, "structure_after_r2SCAN": {"cell_angstrom": [10.5, 10.5, 29.0], "elements": "O Si O O O O O O O O O O O Si Si Si O O Si Si O O O O Si Si O Si Si O Si O Si O O O O Si O Si Si O O O Si O O O O O Si O O O O O O O Si O Si O Si O O Si Si Si Si O O O O Hf O O O Hf O O O Hf O O Hf O O Hf Hf O O Hf O O O O Hf O O O O Hf Hf O Hf O Hf Hf O Hf O O O Hf O O Hf O O Hf O O O Hf Hf O Hf O O O O Hf Hf O O Hf O O O O O Hf O O Ag O O Ag Ag Ag O O O Mo Ag O Ag Mo O O O", "tags": "10011000111011110011001000001110011011000111110101101001111000011100110012112122211122112221111112212122222121121222112122112111221221122111222111111111111111111", "positions_angstrom": [[7.439, 9.1, 11.847], [8.002, 7.991, 5.978], [7.133, 3.147, 7.349], [8.025, 6.459, 9.364], [1.221, 6.482, 10.551], [8.863, 3.274, 5.442], [6.727, 7.056, 5.592], [1.797, 2.548, 8.428], [9.795, 7.482, 12.131], [4.374, 5.837, 12.803], [3.422, 7.829, 9.886], [3.029, 1.208, 6.514], [9.949, 10.099, 12.06], [6.093, 10.102, 11.846], [9.839, 3.404, 11.638], [3.131, 6.738, 13.442], [7.755, 9.486, 5.317], [6.931, 1.698, 5.093], [4.815, 5.042, 11.434], [3.196, 9.82, 13.097], [6.109, 5.636, 7.725], [7.339, 0.576, 7.453], [10.368, 3.428, 10.111], [2.779, 5.827, 8.33], [5.842, 5.8, 6.138], [6.678, 1.872, 8.22], [9.803, 2.257, 7.897], [6.895, 0.259, 5.894], [4.618, 8.825, 9.337], [1.602, 6.207, 13.127], [0.433, 6.297, 11.977], [10.271, 7.116, 8.11], [10.006, 3.238, 6.579], [2.941, 10.173, 14.653], [5.543, 3.587, 11.653], [5.298, 10.439, 5.896], [5.866, 5.817, 10.49], [6.81, 2.584, 11.306], [10.113, 4.796, 7.025], [2.876, 5.554, 6.73], [8.895, 7.682, 8.768], [6.991, 2.25, 9.729], [9.455, 5.562, 15.432], [5.282, 9.8, 10.448], [9.048, 8.843, 11.54], [0.174, 2.149, 12.363], [8.03, 8.326, 7.563], [3.411, 5.098, 10.626], [1.516, 6.285, 6.145], [4.802, 10.068, 12.87], [0.6, 0.683, 11.692], [4.183, 9.732, 8.062], [6.575, 1.139, 11.953], [0.881, 2.665, 5.93], [4.234, 6.1, 6.007], [9.195, 8.758, 9.923], [3.06, 8.227, 12.799], [2.08, 0.162, 12.186], [2.69, 6.351, 9.844], [3.01, 3.944, 6.537], [10.464, 6.344, 6.686], [6.355, 4.455, 5.322], [4.367, 0.51, 7.1], [10.187, 4.868, 12.206], [0.544, 0.927, 10.07], [6.426, 6.403, 9.106], [2.219, 2.569, 6.848], [7.271, 3.165, 5.737], [0.372, 2.25, 9.132], [5.804, 7.86, 8.869], [9.401, 7.14, 5.68], [5.075, 1.674, 8.002], [6.558, 1.338, 20.048], [8.365, 9.444, 23.315], [3.066, 6.596, 20.061], [6.613, 9.355, 19.762], [4.865, 7.98, 21.922], [8.289, 5.297, 19.592], [1.365, 0.203, 21.735], [1.366, 2.728, 21.924], [6.616, 0.237, 23.691], [6.597, 7.946, 18.332], [1.405, 1.282, 18.042], [8.469, 9.261, 18.062], [6.614, 6.862, 22.212], [3.114, 5.488, 23.683], [-0.601, 2.782, 16.189], [3.151, 2.662, 18.256], [1.366, 9.445, 23.317], [3.116, 8.296, 23.743], [8.363, 0.197, 21.732], [4.817, -0.042, 19.627], [-0.248, 1.358, 20.064], [1.334, 6.588, 18.068], [7.822, 4.134, 17.485], [6.606, 6.609, 20.041], [6.515, 2.501, 18.331], [3.116, 0.238, 23.687], [1.366, 7.978, 21.924], [7.147, -0.291, 14.192], [4.866, 5.454, 21.73], [1.353, 5.195, 19.56], [3.115, 1.613, 22.216], [8.365, 2.723, 21.927], [4.866, 4.197, 23.312], [6.612, 3.047, 23.742], [3.114, 6.864, 22.214], [-0.183, 2.516, 18.304], [6.614, 8.296, 23.739], [3.092, 7.881, 18.509], [3.092, 9.283, 19.954], [-0.383, 3.044, 23.742], [6.699, 4.041, 19.774], [4.866, 9.446, 23.315], [8.367, 7.975, 21.924], [-0.387, 5.486, 23.692], [8.386, 0.062, 19.632], [4.925, 3.824, 18.012], [8.369, 5.447, 21.731], [1.403, -0.022, 19.626], [1.36, 5.452, 21.733], [3.116, 3.047, 23.742], [-0.364, 6.616, 20.073], [-0.399, 7.962, 18.528], [-0.385, 6.858, 22.217], [3.131, 4.113, 19.768], [4.905, 5.189, 19.56], [1.361, 9.056, 18.055], [-0.384, 8.294, 23.743], [6.615, 5.488, 23.683], [4.722, 9.094, 18.048], [1.365, 4.196, 23.315], [6.614, 1.61, 22.217], [-0.374, 9.343, 19.954], [4.812, 1.317, 18.151], [-0.384, 1.61, 22.216], [4.865, 2.73, 21.921], [8.382, 6.734, 18.157], [4.849, 6.625, 18.124], [7.528, 3.65, 14.635], [4.868, 0.204, 21.735], [8.366, 4.195, 23.316], [-0.387, 0.235, 23.687], [3.272, 2.664, 16.181], [1.136, 5.825, 15.833], [6.758, 8.517, 16.297], [9.4, -0.403, 15.725], [4.714, 0.988, 15.59], [0.98, -0.251, 15.475], [4.536, 8.66, 15.65], [3.085, 1.345, 20.036], [6.862, 1.098, 16.526], [3.343, 6.726, 15.042], [8.639, 4.078, 15.842], [1.404, 2.61, 15.111], [1.402, 3.841, 18.003], [3.62, 4.675, 15.67], [7.641, -0.404, 15.816], [-0.539, 4.116, 19.536], [8.454, 1.666, 18.375], [8.242, 3.185, 11.773]]}, "run_times": ["melt and quench of 2 cells with the learned potential PET-MAD, 64 runs (161 atoms): 1,907 to 6,423 s each on 4 vCPUs (AMD EPYC, Intel Xeon).", "r²SCAN relaxation, 124 runs (161 atoms): 119 to 1,151 s each on 16 vCPUs (AMD EPYC, Intel Xeon).", "HSE06 single point, 4 runs (161 atoms): 482 to 932 s each on 16 vCPUs (AMD EPYC, Intel Xeon)."]}